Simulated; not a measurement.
{"formula": "BiNiSe", "space_group": "P2_13", "property": "plasma frequency and Fermi velocity", "method": {"name": "r²SCAN", "program": "The DFT code and BoltzTraP2 26.3.1", "known_error": "In our tests on 28 metals, its plasma frequencies missed the measured ones by 13% in the median and were mostly too high, most of all in the magnets Fe and FeSn, at 1.7 and 2.6 times the measured."}, "notes": ["BoltzTraP2 interpolated the bands from 60 irreducible k-points. The sums over the Fermi surface are at 300 K, without spin–orbit coupling. The plasma frequency is Drude's, unscreened. All electrons are taken to have one mean free path λ, which isn't calculated. Correlations that make electrons heavier are left out."], "structure": {"cell": {"a": 6.219}, "sites": [["Bi", "4a", 0.1149, 0.1149, 0.1149], ["Ni", "4a", 0.7676, 0.7676, 0.7676], ["Se", "4a", 0.3746, 0.3746, 0.3746]], "relaxed_in": "r²SCAN", "starting_structure": "a calculated one from the Materials Project"}, "values": {"plasma_frequency_eV": 2.75, "rms_fermi_velocity_1e5_m_per_s": 3.29, "resistivity_times_mean_free_path_1e-16_ohm_m2": 23.8}, "ground_state": {"method": "r²SCAN", "program": "dft", "energy_above_hull_meV_per_atom": 15, "magnetic_order": "none"}, "run_times": {"this_property": ["r²SCAN single point with band energies (12 atoms, 250 k-points, bands at 35 k-points): 33 s on 4 vCPUs (AMD EPYC).", "r²SCAN single point with band energies, 2 runs (12 atoms, 250 k-points): 12 s (bands at 60 k-points) and 34 s (bands at 320 k-points) on 16 vCPUs (AMD EPYC).", "BoltzTraP2, band interpolation and Boltzmann transport, 2 runs (12 atoms, 4 bands): 2 s (60 irreducible k-points) and 3 s (35 irreducible k-points) on 4 vCPUs (AMD EPYC).", "Together these used 15 vCPU-minutes."]}}